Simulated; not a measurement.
{"material": "amorphous SiO₂/largely crystalline HfO₂ with an oxide layer of 50% Ba and 50% In", "family": "dipole layers between amorphous silica and largely crystalline hafnia", "design": {"dopant": "In", "codopant": "Ba", "share": 50}, "added_cations_1e14_per_cm2": {"Ba": 3.63, "In": 3.63}, "method": "Learned potentials made this structure. NEP89 quenched the two films, and PET-MAD relaxed them, and then, with every mass set to 25 u, melted the middle of the stack at 5000 K, held it at 3200 K for 4.5 ps, cooled it to 1400 K in 9 ps and then to 100 K, and relaxed it. r²SCAN at 500 eV (PAW, Γ point, dipole correction) then relaxed it for up to 12 steps, towards 0.12 eV/Å. Atoms tagged 0 stayed where the potentials put them, and those tagged 2 moved as one body. The undoped stacks' and crystalline oxides' values were calculated beforehand in the DFT code, with the same PAW files. A threshold shift is the vacuum step of a blank, which is the same stack with a layer of HfO₂, less this stack's.", "check_against_measurements": "This method missed its check: for six elements, differences between mean shifts were 0.32 V off, where 0.25 was allowed and predicting no change gives 0.44. That supports a large change's direction, and not its size. The other quantities are unchecked. No measured shift was compared for Ba. No measured shift was compared for In.", "limits": "There is no silicon channel, gate metal or fixed charge, and the layer was put at the interface by hand. The potentials have no explicit long-range electrostatics. PET-MAD's energies favour large dipoles more than r²SCAN's do, so it probably exaggerates differences between layers. The slab's free faces can set its gap. The melt's height is fixed by an assumed volume for each oxide, which the added thickness mostly repeats.", "note": "This is one small glass. Its step scatters from glass to glass by 0.6 to 1.2 V, depending on the layer, so only the mean of many is a prediction. A state's shares are as the DFT code divides it among the atoms, and another division would give other shares.", "zero_of_the_shifts": "The blank only adds HfO₂ to HfO₂, which should shift nothing, yet its vacuum step lies 0.26 ± 0.05 V from that of the stack with no layer, for an unknown cause. So the zero of these shifts is unsure by about that much, and those from the blank were mostly more negative than the measured ones.", "threshold_shift_of_all_cells_V": {"mean": -0.942, "standard_error": 0.076, "cells": 127, "mean_from_the_stack_with_no_layer": -0.672}, "r2SCAN": {"vacuum_step_hafnia_less_silica_eV": 1.675, "slab_gap_eV": 2.61, "highest_filled_state_shares": {"Si": 0.0, "O": 0.95, "Hf": 0.04, "In": 0.0, "Ba": 0.0}, "lowest_empty_state_shares": {"Si": 0.28, "O": 0.66, "Hf": 0.0, "In": 0.04, "Ba": 0.01}, "threshold_shift_V": -3.302, "largest_force_left_eV_per_angstrom": 0.05, "dopants": {"Ba": {"effective_coordination_number": 6.26, "oxygen_bond_angstrom": 2.711, "share_of_its_oxygens_on_Si": 0.56, "share_of_its_oxygens_on_Hf": 0.52}, "In": {"effective_coordination_number": 4.55, "oxygen_bond_angstrom": 2.11, "share_of_its_oxygens_on_Si": 0.47, "share_of_its_oxygens_on_Hf": 0.53}}, "Si_O_Si_bridges": 41, "oxygens_on_one_Si": 14, "O_O_bonds": 0}, "structure_from_the_learned_potentials": {"cell_angstrom": [10.5, 10.5, 29.0], "elements": "Si Si O O Si O O Si O Si Si Si O O O O Si Si O O O O Si O O O O O Si O Si O O O O O Si O Si O Si O O O O O O O O O Si O Si Si Si Si O Si O O O O O Si Si O O O O O O Si O O O O O O Hf O O O O O Hf O O Hf O Hf O O Hf O O O Hf Hf O Hf Hf O O Hf O O O O Hf Hf O Hf Hf Hf O O O O Hf O O O O O O O Hf O Hf Hf O O Hf O O O O Hf Hf Hf O Hf O O O In O Ba In Ba Ba O O In O Ba O O In O O O", "tags": "100111101110010111010010101001011010100111000111111010001110000100111010112212212112222221111121121222211212222121211112221111112122212121211122111111111111111111", "positions_angstrom": [[8.117, 6.437, 14.412], [10.06, 7.42, 6.108], [2.42, 7.739, 7.246], [3.32, 7.829, 9.467], [0.088, 2.015, 15.632], [0.736, 3.44, 9.311], [8.163, 2.168, 9.401], [6.4, 3.985, 6.654], [6.775, 0.662, 10.951], [3.534, 0.106, 11.326], [0.312, 1.648, 12.676], [7.18, 6.887, 5.802], [9.618, 8.591, 7.16], [6.186, 10.369, 13.459], [2.889, 2.609, 8.17], [0.868, 9.594, 9.859], [2.748, 1.897, 14.318], [7.78, 3.772, 9.389], [6.654, 5.325, 5.712], [10.154, 2.759, 11.716], [2.307, 5.9, 5.451], [6.117, 7.909, 5.071], [5.272, 5.077, 10.811], [0.992, 3.598, 6.644], [4.13, 4.448, 9.785], [8.722, 7.001, 5.242], [0.729, 5.148, 11.361], [6.251, 1.048, 8.218], [8.091, 9.01, 7.524], [9.431, 3.101, 15.785], [3.432, 8.661, 8.097], [10.445, 0.23, 11.984], [3.148, 0.389, 14.656], [0.709, 1.144, 8.092], [4.929, 4.969, 12.375], [4.889, 4.062, 7.224], [10.448, 3.939, 10.658], [2.571, 5.163, 7.925], [4.986, 8.916, 5.696], [2.365, 9.796, 12.122], [1.694, 0.26, 9.077], [0.31, 8.054, 11.816], [0.806, 8.001, 5.204], [0.138, 6.085, 6.869], [6.625, 2.439, 6.073], [6.611, 2.436, 13.059], [10.165, 1.427, 14.133], [1.099, 4.564, 16.626], [3.96, 2.892, 14.662], [6.584, 4.217, 10.368], [4.276, 7.794, 10.818], [2.778, 10.134, 8.089], [0.873, 9.496, 11.546], [1.266, 2.675, 7.979], [3.678, 4.028, 8.29], [6.469, 0.862, 6.593], [5.446, 6.706, 10.469], [6.079, 1.101, 12.385], [9.093, 4.546, 9.958], [7.447, 4.266, 7.853], [7.717, 10.283, 6.537], [4.834, 8.659, 7.302], [3.55, 8.438, 5.009], [7.315, 0.752, 9.439], [1.484, 5.181, 6.699], [7.299, 7.582, 7.287], [2.638, 0.93, 10.219], [7.998, 9.776, 8.996], [1.887, 1.994, 12.917], [5.354, 0.035, 5.668], [3.384, 7.296, 12.017], [2.321, 7.546, 5.631], [2.868, 7.674, 20.195], [7.425, 2.414, 18.389], [3.571, 4.27, 23.94], [6.016, 7.764, 23.987], [7.641, 0.683, 20.311], [6.336, 6.013, 22.175], [7.453, 0.765, 22.455], [10.194, 7.852, 19.703], [3.615, 6.009, 21.979], [4.592, 9.416, 10.856], [2.867, 5.484, 18.106], [8.87, 9.512, 21.978], [7.454, 4.264, 22.461], [8.824, 7.765, 23.936], [3.57, 0.765, 23.93], [2.205, 7.762, 22.457], [6.011, 0.76, 23.98], [3.202, 4.078, 16.514], [10.126, 0.613, 19.716], [2.364, 0.911, 20.303], [6.503, 0.397, 18.481], [7.989, 5.355, 17.997], [8.818, 0.767, 23.932], [4.446, 1.192, 12.078], [1.079, 4.333, 18.808], [10.118, 6.012, 23.564], [1.678, 6.703, 14.455], [2.205, 4.264, 22.461], [4.87, 9.51, 23.559], [6.335, 2.515, 22.173], [1.09, 9.513, 22.177], [9.517, 4.881, 16.656], [4.958, 4.075, 20.204], [6.015, 4.26, 23.991], [8.104, 9.621, 18.048], [8.864, 2.518, 21.979], [4.867, 6.011, 23.567], [2.201, 0.764, 22.459], [3.614, 2.52, 21.98], [6.332, 4.212, 18.707], [7.456, 7.762, 22.46], [3.694, 2.557, 19.862], [1.086, 6.012, 22.17], [10.309, 2.792, 18.342], [5.388, 9.246, 18.789], [6.038, 0.118, 16.416], [9.05, 6.099, 19.835], [8.822, 4.27, 23.937], [3.618, 9.51, 21.974], [1.084, 2.513, 22.17], [0.098, 0.733, 16.609], [2.227, 9.882, 18.075], [9.454, 6.435, 15.456], [10.395, 5.897, 18.242], [1.118, 0.966, 18.459], [7.72, 7.693, 20.337], [10.117, 9.512, 23.566], [3.838, 5.919, 19.862], [0.766, 7.76, 23.987], [0.761, 0.764, 23.988], [4.867, 2.513, 23.566], [2.414, 4.326, 20.365], [0.765, 4.26, 23.987], [7.647, 4.226, 20.34], [3.574, 7.763, 23.929], [8.958, 9.345, 19.866], [10.116, 2.513, 23.564], [4.885, 10.04, 14.955], [1.682, 2.453, 15.453], [8.91, 2.504, 19.823], [6.341, 9.511, 22.167], [8.864, 6.015, 21.978], [10.139, 4.356, 20.252], [3.659, 6.689, 13.938], [4.368, 8.214, 15.193], [8.418, 10.109, 15.255], [5.729, 4.034, 14.069], [0.695, 6.907, 9.532], [1.493, 7.634, 17.062], [4.939, 1.162, 19.477], [7.237, 5.161, 14.972], [3.606, 9.62, 19.716], [2.384, 2.656, 18.233], [6.356, 7.557, 17.12], [5.486, 6.089, 18.832], [7.438, 7.868, 14.646], [0.282, 6.357, 13.089], [4.813, 3.498, 17.527], [4.3, 5.3, 15.324], [8.78, 6.135, 12.967]]}, "structure_after_r2SCAN": {"cell_angstrom": [10.5, 10.5, 29.0], "elements": "Si Si O O Si O O Si O Si Si Si O O O O Si Si O O O O Si O O O O O Si O Si O O O O O Si O Si O Si O O O O O O O O O Si O Si Si Si Si O Si O O O O O Si Si O O O O O O Si O O O O O O Hf O O O O O Hf O O Hf O Hf O O Hf O O O Hf Hf O Hf Hf O O Hf O O O O Hf Hf O Hf Hf Hf O O O O Hf O O O O O O O Hf O Hf Hf O O Hf O O O O Hf Hf Hf O Hf O O O In O Ba In Ba Ba O O In O Ba O O In O O O", "tags": "100111101110010111010010101001011010100111000111111010001110000100111010112212212112222221111121121222211212222121211112221111112122212121211122111111111111111111", "positions_angstrom": [[7.84, 6.195, 14.406], [10.06, 7.42, 6.108], [2.42, 7.739, 7.246], [3.417, 7.763, 9.403], [-0.198, 1.67, 15.5], [0.723, 3.432, 9.323], [8.119, 2.138, 9.417], [6.4, 3.985, 6.654], [6.622, 0.62, 10.922], [3.329, -0.036, 11.381], [0.068, 1.44, 12.538], [7.18, 6.887, 5.802], [9.618, 8.591, 7.16], [6.048, 10.242, 13.417], [2.889, 2.609, 8.17], [0.813, 9.412, 9.712], [2.48, 1.59, 14.183], [7.737, 3.741, 9.398], [6.654, 5.325, 5.712], [9.937, 2.633, 11.655], [2.307, 5.9, 5.451], [6.117, 7.909, 5.071], [5.224, 5.001, 10.875], [0.992, 3.598, 6.644], [4.092, 4.441, 9.788], [8.722, 7.001, 5.242], [0.611, 4.975, 11.488], [6.251, 1.048, 8.218], [8.091, 9.01, 7.524], [9.027, 2.627, 15.646], [3.432, 8.661, 8.097], [10.214, 0.125, 11.665], [2.882, 0.075, 14.479], [0.709, 1.144, 8.092], [4.799, 4.836, 12.409], [4.889, 4.062, 7.224], [10.348, 3.834, 10.675], [2.571, 5.163, 7.925], [4.986, 8.916, 5.696], [2.106, 9.613, 12.046], [1.616, 0.168, 9.052], [0.042, 7.921, 11.717], [0.806, 8.001, 5.204], [0.138, 6.085, 6.869], [6.625, 2.439, 6.073], [6.388, 2.35, 13.028], [9.944, 1.087, 13.969], [0.578, 4.073, 16.531], [3.671, 2.59, 14.519], [6.525, 4.162, 10.363], [4.17, 7.657, 10.863], [2.778, 10.134, 8.089], [0.636, 9.343, 11.401], [1.266, 2.675, 7.979], [3.678, 4.028, 8.29], [6.469, 0.862, 6.593], [5.411, 6.634, 10.612], [5.908, 0.988, 12.381], [9.056, 4.509, 9.931], [7.447, 4.266, 7.853], [7.717, 10.283, 6.537], [4.834, 8.659, 7.302], [3.55, 8.438, 5.009], [7.268, 0.726, 9.464], [1.484, 5.181, 6.699], [7.299, 7.582, 7.287], [2.509, 0.815, 10.233], [7.962, 9.766, 8.993], [1.651, 1.754, 12.769], [5.354, 0.035, 5.668], [3.08, 7.006, 11.811], [2.321, 7.546, 5.631], [2.339, 7.13, 20.087], [6.941, 1.916, 18.306], [3.032, 3.729, 23.868], [5.477, 7.223, 23.916], [7.114, 0.16, 20.232], [5.797, 5.471, 22.104], [6.914, 0.224, 22.383], [9.676, 7.331, 19.584], [3.076, 5.468, 21.907], [4.43, 9.266, 11.048], [2.372, 4.978, 18.018], [8.331, 8.971, 21.907], [6.915, 3.722, 22.39], [8.285, 7.224, 23.864], [3.031, 0.224, 23.859], [1.666, 7.22, 22.385], [5.472, 0.219, 23.908], [2.765, 3.689, 16.42], [9.609, 0.075, 19.608], [1.832, 0.383, 20.225], [5.996, -0.075, 18.443], [7.472, 4.871, 17.885], [8.279, 0.226, 23.86], [4.263, 1.059, 12.086], [0.555, 3.798, 18.709], [9.579, 5.471, 23.492], [1.386, 6.535, 14.379], [1.666, 3.723, 22.39], [4.33, 8.969, 23.487], [5.796, 1.974, 22.101], [0.551, 8.972, 22.105], [8.999, 4.433, 16.52], [4.433, 3.536, 20.064], [5.476, 3.718, 23.919], [7.606, 9.135, 17.971], [8.324, 1.977, 21.907], [4.328, 5.47, 23.495], [1.662, 0.223, 22.388], [3.075, 1.979, 21.909], [5.835, 3.726, 18.616], [6.917, 7.221, 22.389], [3.142, 2.031, 19.842], [0.547, 5.471, 22.098], [9.815, 2.244, 18.274], [4.864, 8.774, 18.7], [5.621, -0.248, 16.353], [8.518, 5.573, 19.763], [8.283, 3.729, 23.865], [3.079, 8.969, 21.903], [0.546, 1.972, 22.098], [-0.162, 0.362, 16.437], [1.688, 9.342, 18.026], [9.221, 6.055, 15.369], [9.856, 5.351, 18.158], [0.645, 0.463, 18.403], [7.205, 7.161, 20.244], [9.578, 8.971, 23.494], [3.332, 5.388, 19.804], [0.227, 7.219, 23.915], [0.222, 0.223, 23.917], [4.328, 1.972, 23.494], [1.882, 3.807, 20.28], [0.226, 3.719, 23.915], [7.128, 3.717, 20.252], [3.035, 7.222, 23.858], [8.445, 8.815, 19.805], [9.577, 1.972, 23.492], [4.641, 9.747, 14.78], [1.396, 2.129, 15.307], [8.407, 1.985, 19.755], [5.802, 8.97, 22.096], [8.325, 5.474, 21.907], [9.622, 3.82, 20.161], [3.328, 6.371, 13.796], [4.24, 7.896, 14.84], [8.071, 9.883, 15.404], [5.402, 3.795, 14.156], [0.976, 6.658, 9.681], [0.948, 7.106, 17.11], [4.409, 0.702, 19.347], [7.004, 4.883, 14.985], [3.08, 9.074, 19.654], [1.92, 2.159, 18.143], [5.866, 7.112, 17.072], [4.98, 5.602, 18.778], [7.197, 7.612, 14.731], [-0.087, 6.249, 13.098], [4.426, 3.099, 17.263], [3.866, 4.999, 15.259], [8.426, 5.979, 12.905]]}, "run_times": ["melt and quench of 2 cells with the learned potential PET-MAD, 64 runs (162 atoms): 2,210 to 11,181 s each on 4 vCPUs (AMD EPYC, Intel Xeon).", "r²SCAN relaxation, 127 runs (162 atoms): 112 to 1,257 s each on 16 vCPUs (AMD EPYC, Intel Xeon).", "HSE06 single point, 4 runs (162 atoms): 539 to 985 s each on 16 vCPUs (AMD EPYC, Intel Xeon)."]}